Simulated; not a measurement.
{"formula": "NaCoZr2F11", "space_group": "C2/m", "property": "Bader charges", "method": {"name": "r²SCAN+U (U = 2.3 eV on Co), with Bader's analysis of the density", "program": "our DFT code", "known_error": "In our tests on over 100 crystals, our DFT code's and VASP's mean charges of an element differed by 0.01 e in the median, and by about 0.3 e at most, in perchlorates, where our DFT code's match a calculation with all the electrons."}, "notes": ["A Bader charge is not an oxidation state: in a salt it's usually smaller, and in an alloy it also counts how the atoms share the space.", "Our own script averages the atoms' charges, and gives any maximum of the density on a bond between two like atoms of a non-metal or metalloid to those atoms.", "The remaining notes are on the crystal's structure and ground state.", "In our tests on five chlorides and bromides, the gap in r²SCAN with a U was up to 1.5 eV too narrow. We have tested no fluoride, whose gap may be several eV too narrow.", "r²SCAN+U can choose the wrong magnetic order, or give one to a crystal that really has none."], "caution": "The crystal's structure or ground state is in some doubt; see the notes after the results.", "structure": {"cell": {"a": 9.134, "b": 6.704, "c": 7.792, "beta": 116.32}, "sites": [["Na", "2a", 0, 0, 0], ["Co", "2c", 0, 0, 0.5], ["Zr", "4i", 0.4943, 0, 0.7646], ["F", "2d", 0, 0.5, 0.5], ["F", "4g", 0, 0.328, 0], ["F", "4i", 0.2467, 0, 0.6502], ["F", "4i", 0.2672, 0, 0.1078], ["F", "8j", 0.0167, 0.2039, 0.3109]], "relaxed_in": "r²SCAN+U (U = 2.3 eV on Co)", "starting_structure": "a measured one from the Crystallography Open Database"}, "values": {"mean_charges_e": {"Na": 0.92, "Co": 1.6, "Zr": 2.9, "F": -0.76}, "mean_basin_volumes_Å3": {"Na": 8.3, "Co": 9.4, "Zr": 9.5, "F": 15.8}}, "ground_state": {"method": "r²SCAN+U", "program": "our DFT code", "energy_above_hull_meV_per_atom": 6, "magnetic_order": "antiferromagnetic", "kind_of_order_is_decided_in_this_method": false}, "notes_on_the_results": {"notes": ["The remaining notes are on the crystal's structure and ground state.", "The magnetic order is undecided, since the lowest states are too close to rank with confidence.", "The gap depends on the order: in r²SCAN+U and on the same k-points, another state, with a net moment of 3.0 μB per formula unit, has a gap that is 0.06 eV narrower."]}, "run_times": {"this_property": ["Our DFT code, r²SCAN+U single point with Bader charges (30 atoms, 96 k-points, spin-polarised): 92 s on 16 vCPUs (AMD EPYC)."]}}